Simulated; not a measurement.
{"formula": "Na6MgF8", "space_group": "Fm-3m", "property": "relaxed structure and formation energy", "method": {"name": "r²SCAN", "program": "dft", "known_error": "On oxides and halides in our tests, it missed measured formation enthalpies by 0.07 eV per atom and volumes by 1% on average. Its competing phases and elements may have used any of our builds. Put on one zero, their energies agreed within 0.13 meV per atom in nine of ten, but about one magnetic run in fifty ended in another state."}, "notes": ["A learned potential took the relaxation's first steps, and DFT finished it. No distortion of lower symmetry was looked for, except any that an order of spins or orbitals brings, so the crystal may be unstable against one.", "The hull is built from a list of measured and predicted phases of these elements, in the same method. Most of those were relaxed by a learned potential and then loosely by DFT, which in a few left the potential's cell as it was.", "A label such as F1 counts that element's sites, in the structure's order.", "The formation energy is relative to bcc Na, hcp Mg and F₂ molecules.", "Our list of phases has no other structure of this formula, so none was compared.", "The gap of a halide in r²SCAN is typically 25 to 35% too narrow, by our tests."], "values": {"formation_energy_eV_per_atom": -3.13, "energy_above_hull_meV_per_atom": 9, "cohesive_energy_eV_per_atom": 4.14, "band_gap_eV": 7.39, "gap_is_direct": true, "least_direct_gap_eV": 7.39, "density_g_per_cm3": 2.73, "volume_Å3_per_atom": 12.76, "magnetic_order": "none", "dimensions_of_bonding": 3, "is_polar": false, "nearest_neighbours_Å": {"Mg–F": 1.99, "Na–F": 2.29}, "neighbours": {"Na": "6 F (2 at 2.29 and 4 at 2.31 Å) [NaF₆ octahedron, angles 75 to 105°]", "Mg": "6 F at 1.99 Å [MgF₆ octahedron]", "F1": "6 Na at 2.29 Å", "F2": "1 Mg at 1.99 Å and 4 Na at 2.31 Å"}, "shortest_distances_of_other_pairs_Å": {"Na–Na": 3.23, "Na–Mg": 3.23}, "lowest_mixture_of_other_formulas": [{"formula": "NaF", "space_group": "Fm-3m", "share_of_atoms": 0.667, "formation_energy_eV_per_atom": -2.951, "structure_is_from": "the Materials Project"}, {"formula": "NaMgF3", "space_group": "Pnma", "share_of_atoms": 0.333, "formation_energy_eV_per_atom": -3.513, "structure_is_from": "the Materials Project"}], "energy_above_that_mixture_meV_per_atom": 9}, "structure": {"cell": {"a": 9.148}, "sites": [["Na", "24d", 0, 0.25, 0.25], ["Mg", "4a", 0, 0, 0], ["F", "8c", 0.25, 0.25, 0.25], ["F", "24e", 0.2176, 0, 0]], "relaxed_in": "r²SCAN", "before_relaxation": {"source": "a calculated one, made by putting other elements into a structure from the Materials Project or the Crystallography Open Database and relaxing it with the learned potential PET-OMat", "space_group": "Fm-3m", "cell": {"a": 9.339}, "sites": [["Na", "24d", 0, 0.25, 0.25], ["Mg", "4a", 0, 0, 0], ["F", "8c", 0.25, 0.25, 0.25], ["F", "24e", 0.2167, 0, 0]]}}, "notes_on_the_results": {"notes": ["Through its 6 F, Na shares edges with 8 Na and 2 Mg, and corners with 6 Na (Na–F–Na 165 to 180°). Through its 6 F, Mg shares edges with 12 Na.", "The relaxed crystal is itself among the listed phases, one from Alexandria.", "No moments survive from a start with parallel spins.", "The band gap is direct, at Γ. The valence bands are as high at a point near k = (0.16, 0.16, 0), to within 0.01 eV. Here k is in the reciprocal axes of the conventional cell."]}, "run_times": {"relaxation_and_ground_state": ["The learned potential PET-MAD, first guess at the structure, which DFT may not use (15 atoms): 10 s on 4 vCPUs (Intel Xeon).", "r²SCAN single point, 2 runs (15 atoms): 10 s (4×4×4 k-mesh, spin-polarised) and 13 s (6×6×6 k-mesh) on 4 vCPUs (Intel Xeon).", "r²SCAN relaxation (15 atoms, 4×4×4 k-mesh, 5 steps): 10 s on 4 vCPUs (Intel Xeon).", "r²SCAN single point with band energies, 2 runs (15 atoms, 4×4×4 k-mesh): 9 s (bands at 9 k-points) and 12 s (bands at 33 k-points) on 4 vCPUs (Intel Xeon).", "Together these used 4.3 vCPU-minutes."]}}